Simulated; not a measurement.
{"formula": "Sr3Y2O6", "space_group": "I4/mmm", "property": "relaxed structure and formation energy", "method": {"name": "r²SCAN", "program": "dft", "known_error": "On oxides and halides in our tests, it missed measured formation enthalpies by 0.07 eV per atom and volumes by 1% on average. Its competing phases and elements may have used any of our builds. Put on one zero, their energies agreed within 0.13 meV per atom in nine of ten, but about one magnetic run in fifty ended in another state."}, "notes": ["A learned potential took the relaxation's first steps, and DFT finished it. No distortion of lower symmetry was looked for, except any that an order of spins or orbitals brings, so the crystal may be unstable against one.", "The hull is built from a list of measured and predicted phases of these elements, in the same method. Most of those were relaxed by a learned potential and then loosely by DFT, which in a few left the potential's cell as it was.", "In our tests the cohesive energies of 22 transition metals missed by 0.4 eV per atom on average, and a compound carries its elements' errors in proportion.", "A label such as Sr1 counts that element's sites, in the structure's order.", "The formation energy is relative to fcc Sr (ferromagnetic in r²SCAN, unlike the real metal; the moments lower that metal by about 8 meV per Sr atom), hcp Y (ferromagnetic in r²SCAN, unlike the real metal; the moments lower that metal by about 40 meV per Y atom) and O₂ molecules.", "Our list of phases has no other structure of this formula, so none was compared.", "The gap in r²SCAN is typically 20 to 30% too narrow, by our tests."], "values": {"formation_energy_eV_per_atom": -3.211, "energy_above_hull_meV_per_atom": 179, "cohesive_energy_eV_per_atom": 6.0, "band_gap_eV": 3.23, "gap_is_direct": false, "least_direct_gap_eV": 3.46, "density_g_per_cm3": 4.74, "volume_Å3_per_atom": 17.08, "magnetic_order": "none", "dimensions_of_bonding": 3, "is_polar": false, "nearest_neighbours_Å": {"Y–O": 2.11, "Sr–O": 2.33}, "neighbours": {"Sr1": "8 O at 2.69 Å [SrO₈ cube]", "Sr2": "9 O (1 at 2.33, 4 at 3.00 and 4 at 3.07 Å)", "Y": "5 O (1 at 2.11 and 4 at 2.19 Å) [YO₅ square pyramid]", "O1": "1 Y at 2.11 Å and 5 Sr (1 at 2.33 and 4 at 3.07 Å)", "O2": "2 Y at 2.19 Å (158° apart) and 4 Sr (2 at 2.69 and 2 at 3.00 Å)"}, "shortest_distances_of_other_pairs_Å": {"Sr–Y": 3.47, "Sr–Sr": 3.72}, "lowest_mixture_of_other_formulas": [{"formula": "SrY2O4", "space_group": "Pnma", "share_of_atoms": 0.636, "formation_energy_eV_per_atom": -3.626, "structure_is_from": "the Materials Project"}, {"formula": "SrO", "space_group": "Fm-3m", "share_of_atoms": 0.364, "formation_energy_eV_per_atom": -2.976, "structure_is_from": "the Materials Project"}], "energy_above_that_mixture_meV_per_atom": 179}, "structure": {"cell": {"a": 4.294, "c": 20.371}, "sites": [["Sr", "2a", 0, 0, 0], ["Sr", "4e", 0, 0, 0.1824], ["Y", "4e", 0, 0, 0.4001], ["O", "4e", 0, 0, 0.2966], ["O", "8g", 0, 0.5, 0.0794]], "relaxed_in": "r²SCAN", "before_relaxation": {"source": "a calculated one from the Open Quantum Materials Database", "space_group": "I4/mmm", "cell": {"a": 4.271, "c": 20.355}, "sites": [["Sr", "2a", 0, 0, 0], ["Sr", "4e", 0, 0, 0.1824], ["Y", "4e", 0, 0, 0.4004], ["O", "4e", 0, 0, 0.2963], ["O", "8g", 0, 0.5, 0.0782]]}}, "notes_on_the_results": {"notes": ["Through its 8 O, Sr1 shares faces with 2 Sr, edges with 4 Sr and 8 Y, and corners with 8 Sr. Through its 9 O, Sr2 shares faces with 5 Sr and 4 Y, edges with 4 Sr, and corners with 8 Sr and 1 Y. Through its 5 O, Y shares faces with 4 Sr, edges with 4 Sr, and corners with 1 Sr and 4 Y (Y–O–Y 158°).", "No moments survive from a start with parallel spins.", "The band gap is indirect, from the zone-boundary point k = (0.5, 0.5, 0) to Γ. The least direct gap lies at Γ. Here k is in the reciprocal axes of the conventional cell."]}, "run_times": {"relaxation_and_ground_state": ["The learned potential PET-MAD, first guess at the structure, which DFT may not use (11 atoms): 11 s on 4 vCPUs (Intel Xeon).", "r²SCAN single point, 2 runs (11 atoms): 9 s (64 k-points, spin-polarised) and 10 s (243 k-points) on 4 vCPUs (AMD EPYC).", "r²SCAN relaxation (11 atoms, 64 k-points, 7 steps): 11 s on 4 vCPUs (AMD EPYC).", "r²SCAN single point with band energies, 2 runs (11 atoms, 64 k-points): 7 s (bands at 10 k-points) and 10 s (bands at 52 k-points) on 4 vCPUs (AMD EPYC).", "Together these used 3.9 vCPU-minutes."]}}